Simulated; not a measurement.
{"formula": "CuCrP2S6", "space_group": "P2_1/c", "property": "orbital make-up of the electronic states", "method": {"name": "r²SCAN+rVV10, with Löwdin's projections of the states", "program": "our DFT code", "known_error": "In our tests on 61 crystals, our DFT code and VASP agreed within 0.05 eV on a centre and 1 point on a share nine times in ten, but another choice of orbitals often changes a share by 10 to 60% of itself, and typically moves a centre by 0.1 eV, or by 0.3 for an early metal's d and 0.7 for a metal's p."}, "notes": ["Our DFT code projects the states on free atoms' orbitals, made orthogonal by Löwdin's method, and our own script averages over energy, so counts and shares are approximate.", "A shell's centre is the mean energy of the middle 80% of its filled states, over all its element's atoms, and its marks are the means around their 10% and 90% points. Its count includes its share of the bonds, so a formally empty shell has one too.", "Energies are from the valence-band top, and states are counted down to −12 eV, or −17 for Cr 3d, P 3p and S 3p. A shell may have gaps between its marks, so its centre is a mean and needn't be a level. Weight in a distant band can pull a mark far out, and the centre too.", "The shares of the highest filled and the lowest empty state are means over any states that are degenerate with them. Those within 0.3 eV can differ, since a flatter band nearby can outweigh that state.", "The rest of the states lies in shells that aren't named, such as most elements' outer s, or in no orbital, as between the atoms. Most metals' empty p shells aren't projected on, so their neighbours' counts and shares take in part of that weight.", "The remaining notes are on the crystal's structure and ground state.", "A measured crystal that otherwise matches it is reported with a distortion to a lower symmetry, which the calculated one lacks.", "Without a U, the gap in r²SCAN+rVV10 of a compound with moments on an open d shell can be several times too narrow.", "r²SCAN+rVV10 can choose the wrong magnetic order, or give one to a crystal that really has none."], "caution": "The crystal's structure or ground state is in some doubt; see the notes after the results.", "structure": {"cell": {"a": 5.936, "b": 10.295, "c": 13.448, "beta": 106.64}, "sites": [["Cu", "4e", 0.1789, 0.2482, 0.1393], ["Cr", "4e", 0.2514, 0.5851, 0.7492], ["P", "4e", 0.2057, 0.5858, 0.1677], ["P", "4e", 0.3115, 0.5786, 0.3359], ["S", "4e", 0.0034, 0.5604, 0.3777], ["S", "4e", 0.0225, 0.5711, 0.8745], ["S", "4e", 0.0228, 0.7477, 0.6298], ["S", "4e", 0.4667, 0.7418, 0.8802], ["S", "4e", 0.4856, 0.5807, 0.6267], ["S", "4e", 0.4903, 0.0719, 0.3695]], "relaxed_in": "r²SCAN+rVV10", "starting_structure": "a measured one from the Crystallography Open Database"}, "values": {"filled_shells": {"Cu 3d": {"electrons_per_atom": 9.7, "centre_eV": -1.33, "lower_mark_eV": -3.2, "upper_mark_eV": -0.4}, "Cr 3d": {"electrons_per_atom": 4.7, "centre_eV": -2.12, "lower_mark_eV": -5.0, "upper_mark_eV": -0.7}, "P 3p": {"electrons_per_atom": 2.9, "centre_eV": null, "lower_mark_eV": null, "upper_mark_eV": -2.4}, "S 3p": {"electrons_per_atom": 4.5, "centre_eV": -3.04, "lower_mark_eV": -6.5, "upper_mark_eV": -0.6}}, "shares_within_0.3_eV_of_the_valence_band_top_percent": {"S 3p": 55, "Cu 3d": 29, "Cr 3d": 9, "P 3p": 2, "the rest": 4}, "shares_within_0.3_eV_of_the_conduction_band_bottom_percent": {"Cr 3d": 49, "S 3p": 30, "P 3p": 9, "Cu 3d": 1, "the rest": 11}, "shares_of_the_highest_filled_state_percent": {"S 3p": 60, "Cu 3d": 22, "Cr 3d": 11, "P 3p": 3, "the rest": 3}, "shares_of_the_lowest_empty_state_percent": {"Cr 3d": 48, "S 3p": 28, "P 3p": 11, "Cu 3d": 1, "the rest": 11}}, "ground_state": {"method": "r²SCAN+rVV10", "program": "our DFT code", "energy_above_hull_meV_per_atom": 0, "magnetic_order": "antiferromagnetic", "kind_of_order_is_decided_in_this_method": false}, "notes_on_the_results": {"notes": ["Part of P 3p lies far down, among the s bands, which pull its lower mark down to −13.6 eV, and can pull its centre too, which comes out at −7.42 eV, so neither is given as a value.", "The remaining notes are on the crystal's structure and ground state.", "The crystal's relaxation began in space group Pc with 40 atoms in the primitive cell, and ended within 0.03 Å of the higher symmetry of space group P2_1/c.", "The magnetic order is undecided, since the lowest states are too close to rank with confidence.", "The gap depends on the order: in r²SCAN+rVV10 and on the same k-points, another state, with a net moment of 3.0 μB per formula unit, has a gap that is 0.08 eV narrower."]}, "run_times": {"this_property": ["Our DFT code, r²SCAN+rVV10 single point with density of states (40 atoms, 45 k-points, 300-point k-mesh for the density of states, spin-polarised): 17 min on 16 vCPUs (AMD EPYC)."]}}